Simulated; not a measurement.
{"formula": "K3Ir(CN)6", "space_group": "Pbcn", "property": "Bader charges", "method": {"name": "r²SCAN, with Bader's analysis of the density", "program": "our DFT code", "known_error": "In our tests on over 100 crystals, our DFT code's and VASP's mean charges of an element differed by 0.01 e in the median, and by about 0.3 e at most, in perchlorates, where our DFT code's match a calculation with all the electrons."}, "notes": ["A Bader charge is not an oxidation state: in a salt it's usually smaller, and in an alloy it also counts how the atoms share the space.", "Our own script averages the atoms' charges, and gives any maximum of the density on a bond between two like atoms of a non-metal or metalloid to those atoms.", "The values leave out spin–orbit coupling.", "The remaining notes are on the crystal's structure and ground state.", "The gap in r²SCAN is typically 20 to 30% too narrow, by our tests.", "With spin–orbit coupling a gap in r²SCAN is usually too narrow, so it needn't be nearer the real one than the gap without."], "caution": "The crystal's structure or ground state is in some doubt; see the notes after the results.", "structure": {"cell": {"a": 10.546, "b": 8.427, "c": 13.593}, "sites": [["K", "4c", 0, 0.1281, 0.25], ["K", "8d", 0.2343, 0.1239, 0.5007], ["Ir", "4c", 0, 0.6241, 0.25], ["C", "8d", 0.0562, 0.2062, 0.8449], ["C", "8d", 0.0569, 0.4569, 0.3464], ["C", "8d", 0.172, 0.3757, 0.6867], ["N", "8d", 0.0883, 0.1055, 0.8978], ["N", "8d", 0.0901, 0.3601, 0.4017], ["N", "8d", 0.2297, 0.1252, 0.1477]], "relaxed_in": "r²SCAN", "starting_structure": "a measured one from the Crystallography Open Database"}, "values": {"mean_charges_e": {"K": 0.89, "Ir": 1.1, "C": 0.84, "N": -1.47}, "mean_basin_volumes_Å3": {"K": 21.9, "Ir": 14.5, "C": 11.5, "N": 24.7}}, "ground_state": {"method": "r²SCAN", "program": "our DFT code", "energy_above_hull_meV_per_atom": 0, "magnetic_order": "none"}, "notes_on_the_results": {"notes": ["The remaining notes are on the crystal's structure and ground state.", "The ground state's band edges weren't searched for again with spin–orbit coupling, so its gap with that may be too wide."]}, "run_times": {"this_property": ["Our DFT code, r²SCAN single point with Bader charges (64 atoms, 36 k-points): 35 s on 16 vCPUs (AMD EPYC)."]}}